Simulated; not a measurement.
{"formula": "CaNi6Zn6", "space_group": "Immm", "property": "Bader charges", "method": {"name": "r²SCAN, with Bader's analysis of the density", "program": "our DFT code", "known_error": "In our tests on over 100 crystals, our DFT code's and VASP's mean charges of an element differed by 0.01 e in the median, and by about 0.3 e at most, in perchlorates, where our DFT code's match a calculation with all the electrons."}, "notes": ["Sites are numbered by element in the order of the structure's list, and are given only where an element's atoms differ by 0.05 e or more.", "A Bader charge is not an oxidation state: in a salt it's usually smaller, and in an alloy it also counts how the atoms share the space.", "Our own script averages the atoms' charges, and gives any maximum of the density on a bond between two like atoms of a non-metal or metalloid to those atoms.", "Electrons between the atoms, as in an electride, count as an atom's unless the density has a maximum there."], "structure": {"cell": {"a": 4.913, "b": 8.21, "c": 8.503}, "sites": [["Ca", "2a", 0, 0, 0], ["Ni", "4h", 0, 0.2637, 0.5], ["Ni", "8k", 0.25, 0.25, 0.25], ["Zn", "4g", 0, 0.3408, 0], ["Zn", "4i", 0, 0, 0.3495], ["Zn", "4j", 0.5, 0, 0.1999]], "relaxed_in": "r²SCAN", "starting_structure": "a calculated one from the Alexandria database"}, "values": {"mean_charges_e": {"Ca": 1.36, "Ni": -0.35, "Zn": 0.12}, "charges_of_unlike_sites_e": {"Zn1": 0.15, "Zn2": 0.16, "Zn3": 0.06}, "mean_basin_volumes_Å3": {"Ca": 12.2, "Ni": 13.1, "Zn": 13.4}}, "ground_state": {"method": "r²SCAN", "program": "our DFT code", "energy_above_hull_meV_per_atom": 39, "magnetic_order": "none"}, "run_times": {"this_property": ["Our DFT code, r²SCAN single point with Bader charges (13 atoms, 540 k-points): 21 s on 16 vCPUs (AMD EPYC)."]}}